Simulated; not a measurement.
{"formula": "AgUSe3", "space_group": "R-3", "property": "refractive index and optical absorption", "method": {"name": "r²SCAN+rVV10 by independent particles, moved to HSE06's gap, without excitons, local fields, phonons or spin–orbit coupling", "program": "dft", "known_error": "We have no test on magnets, and in our tests on 54 other crystals with direct gaps over 1.2 eV, it missed the refractive index measured below the gap by 3% on average."}, "notes": ["In a magnet one shift for all transitions is crude, and those within an ion's own shell, which colour many such crystals, are missing. With uranium, spin–orbit coupling could lower the edge by anything from almost nothing to about 1.2 eV, and no value from this spectrum is corrected for that. If p, d or f levels of uranium form a band edge, spin–orbit coupling mixes them, which can brighten a weak or forbidden transition, though not one that parity forbids. r²SCAN+rVV10 misplaces the f levels of uranium, so the transitions from or to them are unreliable.", "Spin–orbit coupling, which is left out, splits a partly filled f shell, and may change the gap and this spectrum markedly.", "The onsets share the error of HSE06's gap. We have no test on such magnets, and in our tests on four magnetic dioxides of actinides HSE06 missed the measured gap by 0.3 eV on average.", "Coordinates of k are in the reciprocal axes of the conventional cell.", "The remaining notes are on the crystal's structure and ground state.", "A partly filled 5f shell has several states in r²SCAN, and a calculation can end in one that is up to 0.1 eV per atom above the lowest, with another gap and another ranking of the magnetic orders.", "The ground state's moments on uranium are the spins alone, without the orbital moments that spin–orbit coupling brings. The real moments on uranium, and their order, may be quite different, or they may vanish.", "r²SCAN puts the filled 5f levels of uranium too high and the empty ones too low, so the real gap may be much wider than r²SCAN's.", "With spin–orbit coupling a gap in r²SCAN+rVV10 is usually too narrow, so it needn't be nearer the real one than the gap without.", "r²SCAN+rVV10 can choose the wrong magnetic order, or give one to a crystal that really has none."], "caution": "The crystal's structure or ground state is in some doubt; see the notes after the results.", "structure": {"cell": {"a": 7.032, "c": 18.502}, "sites": [["Ag", "6c", 0, 0, 0.1505], ["U", "6c", 0, 0, 0.3367], ["Se", "18f", 0.0085, 0.3549, 0.9172]], "relaxed_in": "r²SCAN+rVV10", "starting_structure": "a calculated one from the Alexandria database"}, "values": {"refractive_index_at_long_wavelengths": 3.17, "electronic_permittivity": 10.0, "refractive_index_at_589_nm": 3.56, "refractive_index_at_589_nm_by_polarisation": {"across c": 3.66, "along c": 3.36}, "birefringence_at_long_wavelengths": 0.152, "birefringence_at_589_nm": 0.302, "abbe_number": null, "onset_of_direct_absorption_at_1_per_μm_eV": 1.62, "onset_above_band_gap_eV": 0.19, "onset_of_direct_absorption_at_10_per_μm_eV": 1.75, "direct_absorption_at_589_nm_per_μm": 24, "efficiency_of_an_ideal_solar_cell_0.5_μm_thick_by_direct_absorption_percent": 25.5}, "ground_state": {"method": "r²SCAN+rVV10", "program": "dft", "energy_above_hull_meV_per_atom": 59, "magnetic_order": "antiferromagnetic", "kind_of_order_is_decided_in_this_method": false}, "notes_on_the_results": {"notes": ["Every transition is moved up by 0.67 eV, which makes the least direct gap 1.62 eV, as in HSE06. The band gap in HSE06 is 1.43 eV, and without phonons nothing is absorbed between the two.", "The transition across r²SCAN+rVV10's least direct gap, at the zone-boundary point k = (0.5, 0, 0.5), is weak: its Kane energy 2|p|²/m is 0.09 eV, as a mean over polarisations (0.04 across c and 0.19 along c). The first transition at that point whose mean Kane energy is 1 eV or more lies 2.39 eV higher.", "The polarisations' onsets lie close together: their spread, from where one reaches 1 per μm to where all do, is 0.02 eV.", "Up to 9 eV, the mean ε₂, smoothed by 0.1 eV, has peaks of 9.6 at 2.4 eV, 9.8 at 3.2 eV, 8.9 at 4.1 eV and 5.7 at 7.4 eV.", "Light of 589 nm lies above the direct gap, so the index there is the real part of a complex one, which we haven't tested and which can change fast with the wavelength. The mean index doesn't rise from 656 nm to 486, where it is 4.11 and 3.25, so it has no Abbe number.", "Sunlight (AM1.5G) offers 31.8 mA/cm² above the band gap of 1.43 eV, of which a film 500 nm thick on a mirror, with no reflection at its front, absorbs 24.7 by direct transitions. With only the radiative loss of a perfect absorber with that gap, a film's efficiency would be 25.5%.", "The remaining notes are on the crystal's structure and ground state.", "The magnetic order is undecided, since the states that were compared may fill their orbitals differently.", "An earlier run with moments ended about 44 meV per atom below the ground state that is given, in a state of the electrons that the final runs didn't find again. So the crystal's energy is probably too high by about that, and the differences between its magnetic orders are in doubt."]}, "run_times": {"this_property": ["HSE06 single point with band energies, 2 runs (10 atoms, 3×3×3 k-mesh, bands at 5 k-points, spin-polarised): 4.2 to 5.2 min each on 16 vCPUs (Intel Xeon).", "PBEsol+U single point, 2 runs (10 atoms, 2×2×2 k-mesh, spin-polarised): 10 to 25 s each on 4 vCPUs (Intel Xeon).", "PBEsol+U search for the lowest filling of the orbitals (10 atoms, 2×2×2 k-mesh, spin-polarised, light settings): 28 s on 4 vCPUs (Intel Xeon).", "r²SCAN+rVV10 single point with independent-particle optics, 2 runs (10 atoms, 162 k-points, spin-polarised): 89 s (1 k-point for the optics, 40 empty bands) and 18 min (72 empty bands, k·p interpolation between the k-points) on 16 vCPUs (Intel Xeon).", "Together these used 7.7 vCPU-hours."]}}